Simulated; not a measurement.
{"formula": "C6H12F6N2OSi", "space_group": "P2_1", "property": "relaxed structure and formation energy", "method": {"name": "r²SCAN+rVV10", "program": "dft", "known_error": "On molecular and organic crystals with hydrogen in our tests, none with a Hubbard U, it put 14 formation energies 0.1 eV per atom below their measured enthalpies, and made volumes 5% too small, on average. Its competing phases and elements may have used any of our builds. Put on one zero, their energies agreed within 0.13 meV per atom in nine of ten, but about one magnetic run in fifty ended in another state."}, "notes": ["The hull is built from a list of measured and predicted phases of these elements, in the same method. Most of those were relaxed by a learned potential and then loosely by DFT, which in a few left the potential's cell as it was.", "The formation energy leaves out zero-point energy, which matters with so much hydrogen, and in our tests those of compounds rich in N–H bonds lay 0.06 to 0.19 eV per atom below their measured enthalpies.", "The cohesive energy is relative to free atoms, and not to free molecules.", "An organic compound can lie far above the hull and still keep, since its bonds change only over high barriers.", "The groups are judged by their atoms' distances, and leave out bonds to metals.", "A label such as N1 counts that element's sites, in the structure's order.", "Our list of phases has no other structure of this formula, so none was compared.", "In a crystal of molecules, the gap in r²SCAN+rVV10 was typically 35 to 45% narrower than by G₀W₀ in our tests."], "values": {"formation_energy_eV_per_atom": -1.101, "energy_above_hull_meV_per_atom": 108, "cohesive_energy_eV_per_atom": 4.56, "band_gap_eV": 4.99, "gap_is_direct": false, "least_direct_gap_eV": 5.02, "density_g_per_cm3": 1.84, "volume_Å3_per_atom": 8.7, "magnetic_order": "none", "covalent_groups_of_non_metals_per_formula_unit": {"C6H10N2": 1, "H2O": 1, "SiF6": 1}, "dimensions_of_bonding": 0, "is_polar": true, "nearest_neighbours_Å": {"H–O": 0.97, "N–H": 1.03, "H–C": 1.08, "C–C": 1.38, "Si–F": 1.68, "H–F": 1.7}, "neighbours": {"N1 and N2": "3 H at 1.03 to 1.06 Å and 1 C at 1.46 Å", "H1 and H3": "1 N at 1.03 Å, facing 1 F at 1.76 to 1.84 Å (N–H···F 150 to 167°)", "H2 and H4": "1 N at 1.04 Å, facing 1 F at 1.70 to 1.74 Å (N–H···F 169 to 172°)", "H5, H8, H9 and H11": "1 C at 1.08 Å", "H6": "1 N at 1.03 Å, facing 1 F at 2.02 Å (N–H···F 138°)", "H7": "1 N at 1.06 Å, facing 1 O at 1.63 Å (N–H···O 171°)", "H10": "1 O at 0.97 Å, facing 1 F at 1.75 Å (O–H···F 157°)", "H12": "1 O at 0.97 Å, facing 1 F at 1.77 Å (O–H···F 157°)", "Si": "6 F at 1.68 to 1.71 Å [SiF₆ octahedron]", "C1, C4, C5 and C6": "1 H at 1.08 Å and 2 C at 1.38 to 1.39 Å (C–C–C 118 to 121°)", "C2 and C3": "2 C at 1.38 to 1.39 Å and 1 N at 1.46 Å", "O": "2 H at 0.97 Å (108° apart)", "F1, F2, F3, F5 and F6": "1 Si at 1.68 to 1.71 Å", "F4": "1 H at 1.70 Å (bonded to another atom) and 1 Si at 1.71 Å"}, "lowest_mixture_of_other_formulas": [{"formula": "(NH4)2SiF6", "space_group": "P6_3mc", "share_of_atoms": 0.607, "formation_energy_eV_per_atom": -1.766, "structure_is_from": "the Materials Project"}, {"formula": "C", "share_of_atoms": 0.196}, {"formula": "H2O", "space_group": "R-3", "share_of_atoms": 0.107, "formation_energy_eV_per_atom": -1.067, "structure_is_from": "the Materials Project"}, {"formula": "CH4", "space_group": "I-43m", "share_of_atoms": 0.089, "formation_energy_eV_per_atom": -0.258, "structure_is_from": "the Materials Project"}], "energy_above_that_mixture_meV_per_atom": 108}, "measured": ["The calculation began from the structure of COD 7101074 (Chemical Communications, 2006, doi:10.1039/b602492k).", "Measured: volume 9.28 Å³/atom (100 K, diffraction)."], "structure": {"cell": {"a": 8.856, "b": 5.75, "c": 10.318, "beta": 112.02}, "sites": [["N", "2a", 0.201, 0, 0.0959], ["N", "2a", 0.2528, 0.7848, 0.6201], ["H", "2a", 0.149, 0.9306, -0.0032], ["H", "2a", 0.1725, 0.7066, 0.5303], ["H", "2a", 0.1492, 0.916, 0.1576], ["H", "2a", 0.1679, 0.1736, 0.0914], ["H", "2a", 0.1571, 0.4008, 0.7103], ["H", "2a", 0.1819, 0.8668, 0.6655], ["H", "2a", 0.3224, 0.9081, 0.5904], ["H", "2a", 0.334, 0.1058, 0.8691], ["H", "2a", 0.3638, 0.6502, 0.0407], ["H", "2a", 0.3619, 0.1719, 0.4646], ["H", "2a", 0.4201, 0.2944, 0.2636], ["H", "2a", 0.4625, 0.6441, 0.421], ["Si", "2a", 0.0813, 0.5096, 0.2569], ["C", "2a", 0.288, 0.4199, 0.7494], ["C", "2a", 0.3584, 0.6116, 0.7137], ["C", "2a", 0.3772, 0.9734, 0.1485], ["C", "2a", 0.3883, 0.2548, 0.8391], ["C", "2a", 0.4432, 0.7794, 0.1096], ["C", "2a", 0.4743, 0.1433, 0.2356], ["O", "2a", 0.4357, 0.0634, 0.5302], ["F", "2a", 0.0195, 0.2478, 0.8263], ["F", "2a", 0.0232, 0.5598, 0.3942], ["F", "2a", 0.0923, 0.8494, 0.8203], ["F", "2a", 0.1353, 0.4586, 0.1171], ["F", "2a", 0.1815, 0.2683, 0.3345], ["F", "2a", 0.249, 0.6748, 0.3335]], "relaxed_in": "r²SCAN+rVV10", "before_relaxation": {"source": "a measured one from the Crystallography Open Database", "space_group": "P2_1", "cell": {"a": 8.926, "b": 6.064, "c": 10.44, "beta": 113.15}, "sites": [["N", "2a", 0.1972, 0, 0.1048], ["N", "2a", 0.247, 0.768, 0.6269], ["H", "2a", 0.1489, 0.9698, 0.0121], ["H", "2a", 0.1555, 0.6997, 0.5669], ["H", "2a", 0.1589, 0.9054, 0.1526], ["H", "2a", 0.1739, 0.141, 0.1204], ["H", "2a", 0.1788, 0.408, 0.7314], ["H", "2a", 0.2194, 0.8684, 0.6787], ["H", "2a", 0.2975, 0.8378, 0.5777], ["H", "2a", 0.3557, 0.144, 0.8791], ["H", "2a", 0.3609, 0.6856, 0.0485], ["H", "2a", 0.365, 0.1529, 0.504], ["H", "2a", 0.4328, 0.2583, 0.2664], ["H", "2a", 0.487, 0.6249, 0.421], ["Si", "2a", 0.083, 0.4994, 0.2635], ["C", "2a", 0.2935, 0.4242, 0.7616], ["C", "2a", 0.3581, 0.6026, 0.7198], ["C", "2a", 0.374, 0.9737, 0.1521], ["C", "2a", 0.3986, 0.2677, 0.849], ["C", "2a", 0.4333, 0.7921, 0.1076], ["C", "2a", 0.4756, 0.133, 0.2378], ["O", "2a", 0.4159, 0.0661, 0.544], ["F", "2a", 0.0042, 0.2343, 0.8187], ["F", "2a", 0.024, 0.5516, 0.396], ["F", "2a", 0.0976, 0.8704, 0.8214], ["F", "2a", 0.1357, 0.4453, 0.1273], ["F", "2a", 0.1667, 0.2631, 0.3358], ["F", "2a", 0.2571, 0.6387, 0.3443]]}}, "notes_on_the_results": {"notes": ["DFT reaches this structure both by itself and after a learned potential has taken the relaxation's first steps. No distortion of lower symmetry was looked for, except any that an order of spins or orbitals brings, so the crystal may be unstable against one.", "Its volume ends 6% smaller than in the measured structure from which it began. The calculation leaves out thermal and zero-point expansion.", "The strongest bonds, judged by their lengths, form separate C₆H₁₀N₂, SiF₆ and H₂O groups, and the shortest contact between those is H–O at 1.63 Å. Between atoms other than H it is O–F at 2.67 Å.", "The formation energy is relative to N₂ molecules, H₂ molecules, diamond Si, graphite, O₂ molecules and F₂ molecules.", "The relaxed crystal is itself among the listed phases, and the Materials Project or the COD lists a sample in its space group.", "No moments survive from a start with parallel spins.", "The band gap is indirect, from Γ to a point near k = (0.07, 0.46, −0.08). The least direct gap lies at Γ. Here k is in the reciprocal axes of the conventional cell."]}, "run_times": {"relaxation_and_ground_state": ["The learned potential PET-MAD, first guess at the structure, which DFT may not use (56 atoms): 34 s on 4 vCPUs (AMD EPYC).", "r²SCAN+rVV10 single point, 2 runs (56 atoms, 24 k-points, spin-polarised): 17 to 18 s each on 16 vCPUs (AMD EPYC).", "r²SCAN+rVV10 relaxation, 5 runs (56 atoms): from 15 s (24 k-points, 2 steps) to 35 s (24 k-points, 12 steps) on 16 vCPUs (AMD EPYC), summing to 2.0 min.", "r²SCAN+rVV10 single point with band energies, 3 runs (56 atoms, 24 k-points): from 19 s (bands at 20 k-points) to 26 s (bands at 61 k-points) on 16 vCPUs (AMD EPYC), summing to 68 s.", "Together these used 61 vCPU-minutes."]}}